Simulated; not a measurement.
{"formula": "FeCo7Ir2", "space_group": "P-1", "property": "Bader charges", "method": {"name": "r²SCAN, with Bader's analysis of the density", "program": "our DFT code", "known_error": "In our tests on over 100 crystals, our DFT code's and VASP's mean charges of an element differed by 0.01 e in the median, and by about 0.3 e at most, in perchlorates, where our DFT code's match a calculation with all the electrons."}, "notes": ["Sites are numbered by element in the order of the structure's list, and are given only where an element's atoms differ by 0.05 e or more.", "A Bader charge is not an oxidation state: in a salt it's usually smaller, and in an alloy it also counts how the atoms share the space.", "Our own script averages the atoms' charges, and gives any maximum of the density on a bond between two like atoms of a non-metal or metalloid to those atoms.", "Electrons between the atoms, as in an electride, count as an atom's unless the density has a maximum there.", "The values leave out spin–orbit coupling.", "The remaining notes are on the crystal's structure and ground state.", "r²SCAN puts the magnetic metals Cr, Fe and Co too low in energy beside many of their compounds, so one that has been made can seem unstable, most of all where that element is among its competing phases.", "r²SCAN can give a metal moments that are too large, or that the real one lacks, and can choose the wrong order."], "values": {"mean_charges_e": {"Fe": 0.44, "Co": 0.17, "Ir": -0.82}, "charges_of_unlike_sites_e": {"Co1": 0.22, "Co2": 0.19, "Co3": 0.16, "Co4": 0.14}, "mean_basin_volumes_Å3": {"Fe": 10.5, "Co": 10.7, "Ir": 16.8}}, "structure": {"cell": {"a": 4.43, "b": 4.429, "c": 6.787, "alpha": 70.94, "beta": 71.06, "gamma": 80.34}, "sites": [["Fe", "1a", 0, 0, 0], ["Co", "1h", 0.5, 0.5, 0.5], ["Co", "2i", 0.2086, 0.9974, 0.5988], ["Co", "2i", 0.3053, 0.4989, 0.8982], ["Co", "2i", 0.405, 0.9999, 0.2004], ["Ir", "2i", 0.102, 0.4967, 0.2957]], "relaxed_in": "r²SCAN", "starting_structure": "a calculated one from the Alexandria database"}, "ground_state": {"method": "r²SCAN", "program": "our DFT code", "energy_above_hull_meV_per_atom": 52, "magnetic_order": "ferromagnetic"}, "run_times": {"this_property": ["Our DFT code, r²SCAN single point with Bader charges (10 atoms, 847 k-points, spin-polarised): 2.1 min on 16 vCPUs (AMD EPYC)."]}}